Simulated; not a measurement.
{"formula": "Mg2Ni3O8", "space_group": "C2/m", "property": "effective masses", "method": {"name": "r²SCAN+U without spin–orbit coupling or phonons, as the bare bands' conductivity masses, averaged over each edge's carriers at 300 K", "program": "The DFT code and BoltzTraP2 26.3.1"}, "notes": ["A carrier's mass is the harmonic mean over directions.", "The distance to the next band is the least at one k-point, among the states within 0.1 eV of the edge.", "Coordinates of k are in the reciprocal axes of the conventional cell.", "The remaining notes are on the crystal's structure and ground state.", "In a compound of low-spin Fe, Co or Ni without moments, the gap in r²SCAN+U can be too wide as well as too narrow."], "caution": "Some of these results are doubtful; see the notes after them.", "structure": {"cell": {"a": 9.949, "b": 5.584, "c": 4.742, "beta": 108.07}, "sites": [["Mg", "4i", 0.2804, 0, 0.8562], ["Ni", "2a", 0, 0, 0], ["Ni", "4h", 0, 0.2544, 0.5], ["O", "4i", 0.103, 0, 0.402], ["O", "4i", 0.3918, 0, 0.564], ["O", "8j", 0.1122, 0.2263, 0.8911]], "relaxed_in": "r²SCAN+U (U = 2.4 eV on Ni)", "starting_structure": "a calculated one from the Alexandria database"}, "values": {"electron_mass_mₑ": 1.8, "electron_masses_by_direction_mₑ": {"along b": 1.2, "at 3° from a": 1.5, "at 3° from the normal to the ab plane": 6.5}, "electron_density_of_states_mass_mₑ": 4.9, "effective_density_of_conduction_states_at_300_K_per_cm3": 2.7e+20, "conduction_bottom_at": "near k = (0.07, 0.44, 0.3)", "distance_to_the_next_conduction_band_eV": 0.16, "hole_mass_mₑ": 8.5, "hole_masses_by_direction_mₑ": {"normal to the ab plane": 6.7, "along a": 8.9, "along b": 11}, "hole_density_of_states_mass_mₑ": 10, "effective_density_of_valence_states_at_300_K_per_cm3": 8e+20, "valence_top_at": "near k = (0, 0.59, 0)", "distance_to_the_next_valence_band_eV": 0.16}, "ground_state": {"method": "r²SCAN+U", "program": "dft", "energy_above_hull_meV_per_atom": 74, "magnetic_order": "none"}, "notes_on_the_results": {"notes": ["The gap of these bands, 1.39 eV, is well under HSE06's with spin–orbit coupling, 2.59, but HSE06 can overstate the gaps of such compounds, so either may be the nearer.", "The remaining notes are on the crystal's structure and ground state.", "Learned potentials relaxed some other structures of this formula and put them higher, and DFT didn't calculate them, so one may still be lower."], "on_the_method": {"known_error": "We have no test on bands as narrow as its holes', whose masses depend strongly on the functional and the U, and whose real carriers often hop as small polarons."}}, "run_times": {"this_property": ["r²SCAN+U single point with band energies, 5 runs (13 atoms, 320 k-points): from 9 s (bands at 121 k-points) to 17 s (bands at 297 k-points) on 16 vCPUs (AMD EPYC), summing to 68 s.", "r²SCAN+U single point with band energies (13 atoms, 320 k-points, bands at 2 k-points): 15 s on 4 vCPUs (AMD EPYC).", "BoltzTraP2, band interpolation and Boltzmann transport (13 atoms, 7 bands, 649 irreducible k-points): 15 s on 4 vCPUs (Intel Xeon).", "Together these used 20 vCPU-minutes."]}}